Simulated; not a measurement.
{"formula": "Mg2RuIn", "space_group": "Immm", "property": "orbital make-up of the electronic states", "method": {"name": "r²SCAN, with Löwdin's projections of the states", "program": "our DFT code", "known_error": "In our tests on 61 crystals, our DFT code and VASP agreed within 0.05 eV on a centre and 1 point on a share nine times in ten, but another choice of orbitals often changes a share by 10 to 60% of itself, and typically moves a centre by 0.1 eV, or by 0.3 for an early metal's d and 0.7 for a metal's p."}, "notes": ["Our DFT code projects the states on free atoms' orbitals, made orthogonal by Löwdin's method, and our own script averages over energy, so counts and shares are approximate.", "A shell's centre is the mean energy of the middle 80% of its filled states, over all its element's atoms, and its marks are the means around their 10% and 90% points. Its count includes its share of the bonds, so a formally empty shell has one too.", "Energies are from the Fermi level, and states are counted down to −12 eV, or −17 for In 5s and In 5p. A shell may have gaps between its marks, so its centre is a mean and needn't be a level. Weight in a distant band can pull a mark far out, and the centre too.", "Densities of states are of both spins, and are converged to about 5%, except beside narrow peaks and in dips. Those at the Fermi level are averaged over about 0.1 eV, so beside a steep edge they take in its tail.", "The rest of the states lies in shells that aren't named, such as most elements' outer s, or in no orbital, as between the atoms. Most metals' empty p shells aren't projected on, so their neighbours' counts and shares take in part of that weight.", "These states are calculated without spin–orbit coupling, which would split In 5p."], "values": {"filled_shells": {"Ru 4d": {"electrons_per_atom": 7.9, "centre_eV": -1.75, "lower_mark_eV": -3.4, "upper_mark_eV": -0.7}, "In 5s": {"electrons_per_atom": 1.3, "centre_eV": -6.21, "lower_mark_eV": -8.1, "upper_mark_eV": -2.9}, "In 5p": {"electrons_per_atom": 2.7, "centre_eV": -3.2, "lower_mark_eV": -5.9, "upper_mark_eV": -1.0}}, "states_at_the_fermi_level_per_eV_per_atom": 0.25, "mean_states_per_eV_per_atom_in_ranges_from_the_fermi_level": {"−1.5 to 0 eV": 0.71, "−0.3 to 0 eV": 0.33, "0 to 0.3 eV": 0.23, "0 to 1.5 eV": 0.37}, "shares_at_the_fermi_level_percent": {"Ru 4d": 51, "In 5p": 22, "In 5s": 1, "the rest": 26}, "states_at_the_fermi_level_per_eV_per_atom_of_its_element": {"Ru 4d": 0.52, "In 5s": 0.015, "In 5p": 0.22}}, "structure": {"cell": {"a": 3.347, "b": 4.524, "c": 9.404}, "sites": [["Mg", "4i", 0, 0, 0.2254], ["Ru", "2b", 0, 0.5, 0.5], ["In", "2d", 0.5, 0, 0.5]], "relaxed_in": "r²SCAN", "starting_structure": "a calculated one from the Alexandria database"}, "ground_state": {"method": "r²SCAN", "program": "our DFT code", "energy_above_hull_meV_per_atom": 48, "magnetic_order": "none"}, "repeats": [{"of": "the analysis of the shells", "report": ["Our own script projected VASP's r²SCAN states of our DFT code's structure on free atoms' orbitals, made orthogonal by Löwdin's method, so counts and shares are approximate.", "Filled states per atom, of the shells that this analysis covers, with their centre, and in brackets their mean energies around the 10% and the 90% mark: Ru 4d, 7.9 electrons at −1.74 eV (−3.37 to −0.70); In 5s, 1.3 electrons at −6.20 eV (−8.12 to −2.84); In 5p, 2.7 electrons at −3.21 eV (−5.96 to −1.02).", "Energies are from the Fermi level, and states are counted down to −12 eV, or −17 for In 5s and In 5p. A shell may have gaps between its marks, and a little weight in a distant band can pull either one far out."]}, {"of": "the analysis of the Fermi level", "report": ["Our own script projected VASP's r²SCAN states of our DFT code's structure on free atoms' orbitals, made orthogonal by Löwdin's method, so counts and shares are approximate.", "States at the Fermi level, per eV and per atom of each element: Ru 4d 0.512, In 5s 0.015 and In 5p 0.221. So the states there are 51% Ru 4d, 2% In 5s, 22% In 5p and 26% in other orbitals.", "All the states, of both spins, per eV and atom: 0.252 at the Fermi level. Below it they average 0.330 over 0.3 eV and 0.714 over 1.5 eV, and above it 0.224 and 0.373.", "Within 1.5 eV of the Fermi level, and averaged over about 0.1 eV, that density is highest (1.24) at the lower end of that range. It is lowest (0.22) at +0.25 eV."]}], "notes_on_the_results": {"notes": ["Within 1.5 eV of the Fermi level the density of states, per eV and atom and averaged over about 0.1 eV, is highest (1.23) at the lower end of that range. Within 1.5 eV of the Fermi level it is lowest (0.22) at +0.25 eV."]}, "run_times": {"this_property": ["Our DFT code, r²SCAN single point with density of states (4 atoms, 11×11×11 k-mesh, 21×21×21 k-mesh for the density of states): 17 s on 16 vCPUs (Intel Xeon)."]}}